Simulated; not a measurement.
{"title": "A matched pair for the selective deposition of Mo: MoCl₅, with SiMe₃(NMe₂) as the inhibitor, on Ta(110) and on SiO₂", "precursor": "MoCl₅ [molybdenum pentachloride]", "inhibitor": "SiMe₃(NMe₂) [(dimethylamino)trimethylsilane]", "co-reactant": "H₂ [hydrogen]", "series": ["Selective deposition: MoCl₅ [molybdenum pentachloride], after SiMe₃(NMe₂) [(dimethylamino)trimethylsilane], on two surfaces. The first is each member in turn, and the second is amorphous SiO₂ with 4.1 OH per nm²"], "method": "Plane-wave PAW DFT, on periodic slabs. Learned potentials quenched any glass and proposed the poses and paths, and r²SCAN+rVV10 refined the lowest, so it gives the structures, bond lengths and charges. The other functionals' energies are single points on those structures, with hybrids only where the slab has a gap. A lower pose or path may exist, and only a few sorts of first reaction were searched. On a layer those were up to three sorts at what is left of the surface, and one attack on the inhibitor.", "known_errors": "Such calculations failed our test of whether they predict a measured selectivity. A kinetic rule, which we fixed beforehand, turned their energies into a call of growth on one surface, on the other, or with no selectivity. It was right for 22 of 50 published cases (44%), where always saying “no selectivity” is right for 25. Of the 25 selective cases it got 6 and had 3 backwards, and it called 9 of the other 25 selective. Where all the functionals agreed it was right for 19 of 38. On 24 further cases it got 11, as does that same guess. This tests the slabs, the energies and that rule together, and says nothing of any one energy's accuracy. The simpler comparisons of rates that are given here weren't tested themselves, and neither they nor the methods' agreement should be read as a forecast of whether or where a film grows. Each surface is one small, ideal patch, which is taken to stay as it is. A rate is that of the most reactive site that was found, however scarce, so a face with few such sites can seem as reactive as one with many. Steps, grain boundaries, dirt, later reactions, the precursor's decomposition in the gas and the growth of nuclei are left out, so a ratio of first steps' rates isn't a film's selectivity. This method's transition states missed our check against measurements: r²SCAN+rVV10 put 18 of 19, mostly of small molecules on silicon and metals, lower against the gas than experiments do, and was off by 0.38 eV on average (76% of their mean size, or 3.7 decades in a rate at 250 °C), and rev-vdW-DF2 by 0.30 eV (59%). A second check judged r²SCAN+rVV10's mean errors by pass marks that we fixed beforehand. Its measurements are mostly of small molecules, and its desorptions mostly of weakly bound ones, near 200 K. The 55 free-energy barriers to desorption from metals were 22% off, mostly too high, which passes, but is no better than guessing one value for all (rev-vdW-DF2 was 30% off, mostly too low, and misses). Without Au and Ag r²SCAN+rVV10's error is 32%, which would miss. The 31 on bare oxides and graphite were 18% off, which passes (rev-vdW-DF2 was 29% off, and misses). The 20 prefactors of desorption were 1.5 decades off, mostly too high, which only just passes, but is no better than guessing one value for all. The 16 free-energy barriers to a first reaction on metals were 26% off, mostly too low, which misses (rev-vdW-DF2 was 26% off, mostly too low, and misses). The 14 free-energy barriers to a layer's decomposition on metals were 51% off, mostly too high, which misses, and is no better than guessing one value for all (rev-vdW-DF2 was 50% off, and misses). The worst was four times too high, in a perfect layer that left its fragments no free site, and 3 more layers gave no value. The 10 chances that a precursor reacts at a collision were 4.2 decades off, too high in 8, which misses, and is no better than guessing one value for all (rev-vdW-DF2 was 4.0 decades off, too high in 8, and misses). About half of those references are our estimates from the dose that saturates a face, whereas the calculation is for its best site. The 12 chances that H₂ or CH₄ reacts at a collision with a metal were 1.6 decades off, too high in 12, which passes (rev-vdW-DF2 was 1.0 decades off, too high in 10, and passes). The 43 full layers' densities were 27% off, which misses. On metals the outcome was right for 42 of 43 molecules that react on heating, and 18 of 27 that leave whole, which misses. Another 5 of its slowest cases hadn't ended. No rate was checked for a precursor of Mo, Ru or Hf, on a native oxide, or for any precursor on a layer. The SiO₂ slab isn't in its lowest form. The values here count from the slab as it was prepared, unless they say otherwise.", "definitions": "Energies are electronic ones, in eV, with no zero-point term. A binding energy, a top and a reaction energy count from the surface and the molecule apart, and are negative where they lie lower. A reaction's top is its highest saddle, or what stands in for one, and its products may lie higher still. Its barrier is that top above the whole molecule's bound state, as it's given. No barrier was searched between that state and the gas or a path's start, so the desorption barrier is taken as the binding's size. A reaction's values are those of the site where its path was followed, and its product may lie lower at another. A table of the fastest reaction's rates takes each method's own fastest at each temperature. But on a layer each reaction's way in from the gas was followed too, and gives the top where it's the harder step. A layer's loss counts from the intact layer, with any co-reactant apart. It's that of one of the better-held molecules, so a weaker one may go sooner, and the last ones later. A method that has no value for it is given r²SCAN+rVV10's in the fates. Those and the uptakes are a freshly dosed layer's, before any co-reactant. A star marks what is bound to the surface, and ·H a molecule or ligand that has taken up a hydrogen.", "rates": {"about": "Rates are by transition-state theory, from each named method's energies on r²SCAN+rVV10's structures, with a value for each temperature. The spread is the range of the methods' logarithms. rev-vdW-DF2 and optB88-vdW are close kin, so their agreement shows little. Gases are ideal, with their translation, rigid rotation, symmetry number and spin. Calculated vibrations are r²SCAN+rVV10's harmonic ones, of the whole molecule and of the surface's light atoms that it engages. A small imaginary one counts as real, and any under 50 cm⁻¹ is raised to that. Vibrations from the clean face are r²SCAN+rVV10's harmonic ones for the same sort of state without the inhibitor, so they leave out any entropy that crowding takes. Estimated vibrations come from a rule of ours, which turns a gas's rigid motions into soft vibrations and is fitted to calculated ones, so their prefactors are only typical ones. On 919 calculated states, most of them outside that fit, it misses the free energy's thermal part by 12% on average (about 13-fold in a rate at 280 °C), and by far more with bulky ligands, so it's shifted to match a like calculated state where there is one. Every site is taken to cover 0.2 nm², to match the calculated one, to ignore its neighbours and to trap each molecule that strikes it while it's empty. Desorption follows from that by detailed balance. “At once” marks a constant over kT/h, about 10¹³ s⁻¹, where this theory fails and no spread is given. A reaction's rate is how fast an unreacted site is converted for good, if that were its only reaction. A product can fall back until its by-product leaves, or until a further step uses it up, which is assumed to take a second. Only the time that a site spends unreacted is counted, so a rate can exceed that step's. A reaction with no barrier, whose product lies below the bound molecule, is taken straight from the gas, with no wait as that molecule, so its rate is an upper limit. A layer's group that leaves as a molecule counts as lost only once it's in the gas. An H atom that splits off an arriving molecule on a metal is assumed not to return. The rate includes the wait for a molecule, so it can't exceed the collisions, and methods that all reach that limit may still differ on the barrier. Tunnelling, other conformers and a weakly bound molecule's free gliding are left out, so the spread isn't the whole error. These are single steps on an ideal face, and not rates of growth.", "celsius": [250, 400, 550], "pressures_Pa": {"precursor": 10, "inhibitor": 100, "co-reactant": 100}}, "surfaces": {"Ta(110)": {"is": "bare Ta(110)", "work_function_eV": {"r²SCAN+rVV10": 4.98}}, "SiO₂": {"is": "amorphous SiO₂ with 4.1 OH per nm²", "note": "This is one patch of 1.5 nm² of one glass, whose sites differ from each other and from other patches'. It has strained small rings, and hollows about 5 Å deep.", "slab's_band_edges_from_the_vacuum_eV": {"r²SCAN+rVV10": {"highest_filled": -8.15, "lowest_empty": -1.93}, "HSE06-D3(BJ)": {"highest_filled": -9.09, "lowest_empty": -1.75}}}}, "precursor_on_the_clean_surfaces": {"Ta(110)": {"doubts": ["Some of these results are doubtful; see the notes after them."], "whole_molecule": {"held_by": "4 bonds between its Mo and the face's Ta and 12 bonds between its Cl and the face's Ta", "shortest_distances_Å": {"its Mo to the face's Ta": 2.63, "its Cl to the face's Ta": 2.59}, "its_most_stretched_bond": "Mo–Cl, by 16%", "bader_charge_of_the_bound_molecule_e": -2.7, "binding_energy_eV": {"r²SCAN+rVV10": -8.87, "rev-vdW-DF2": -7.77, "optB88-vdW": -7.56, "spread": "1.31 eV (15%)"}, "vibrations": "calculated", "desorption": {"log10_prefactor_per_second_at_400_C": 18.6, "log10_rate_constant_per_second": {"r²SCAN+rVV10": [-65.5, -46.8, -34.9], "rev-vdW-DF2": [-54.9, -38.5, -28.1], "optB88-vdW": [-52.9, -37.0, -26.8], "spread": [12.6, 9.8, 8.1]}}}, "fastest_reaction_by_r²SCAN+rVV10_at_400_C": {"equation": "MoCl₅ → MoCl₄* + Cl*", "doubts": ["Some of these results are doubtful; see the notes after them."], "sort": "scission of its Mo–Cl bond", "bader_charge_of_the_gas's_atoms_at_its_end_e": -2.63, "vibrations": "calculated", "notes_on_the_results": {"doubts": ["No barrier was found on the path to its product. By r²SCAN+rVV10 at 400 °C its product mostly falls back, so its rate rests on the assumed further step, and would be higher if that is quicker, as when its parts move apart on the metal or one of them desorbs."]}}, "log10_rate_of_the_fastest_reaction_per_site_per_second": {"r²SCAN+rVV10": [-3.5, -2.8, -2.4], "rev-vdW-DF2": [-1.6, -1.3, -1.1], "optB88-vdW": [-0.8, -0.7, -0.6], "spread": [2.7, 2.1, 1.8]}, "notes_on_the_results": {"doubts": ["The search for poses also met a reacted state (MoCl₅ → MoCl* + Cl* + Cl* + Cl* + Cl*) at about -10.5 eV in r²SCAN+rVV10, below the bound molecule and every product on the surface that is given. No path to it is given, so the molecule may be held more firmly than these values and rates suggest."]}}, "SiO₂": {"cell": "1.45 nm², 101 atoms before the gas, 1×1 k-points and 540 eV", "whole_molecule": {"held_by": "1 bond between its Mo and the face's O and 1 hydrogen bond between its Cl and the face's H", "shortest_distances_Å": {"its Mo to the face's O": 2.28, "its Cl to the face's H": 2.11}, "bader_charge_of_the_bound_molecule_e": -0.04, "binding_energy_eV": {"r²SCAN+rVV10": -1.08, "rev-vdW-DF2": -0.9, "optB88-vdW": -1.18, "HSE06-D3(BJ)": -1.15, "spread": "0.28 eV (26%)"}, "vibrations": "calculated", "desorption": {"log10_prefactor_per_second_at_400_C": 17.6, "log10_rate_constant_per_second": {"r²SCAN+rVV10": [8.3, 10.4, 11.7], "rev-vdW-DF2": [10.0, 11.7, 12.8], "optB88-vdW": [7.4, 9.7, 11.1], "HSE06-D3(BJ)": [7.6, 9.9, 11.3], "spread": [2.6, 2.0, 1.7]}}}, "fastest_reaction_by_r²SCAN+rVV10_at_400_C": {"equation": "O–H* + MoCl₅ → O–MoCl₄* + HCl", "doubts": ["Some of these results are doubtful; see the notes after them."], "sort": "exchange of its Cl with the face's O–H", "lengths_at_its_top_Å": {"O–H, parting": 1.83, "H–Cl, forming": 1.31, "Mo–O, forming": 1.96}, "barrier_eV": {"r²SCAN+rVV10": 0.66, "rev-vdW-DF2": 0.6, "optB88-vdW": 0.56, "HSE06-D3(BJ)": 0.64, "spread": "0.10 eV (15%)"}, "top_eV": {"r²SCAN+rVV10": -0.41, "rev-vdW-DF2": -0.31, "optB88-vdW": -0.62, "HSE06-D3(BJ)": -0.51, "spread": "0.31 eV (76%)"}, "reaction_energy_with_the_by_product_in_the_gas_eV": {"r²SCAN+rVV10": -0.2, "rev-vdW-DF2": -0.15, "optB88-vdW": -0.4, "HSE06-D3(BJ)": -0.35, "spread": "0.25 eV (125%)"}, "the_same_with_the_product_settled_to_a_lower_form_which_the_rates_do_not_use_eV": {"r²SCAN+rVV10": -0.67, "rev-vdW-DF2": -0.5, "optB88-vdW": -0.65, "HSE06-D3(BJ)": -0.72, "spread": "0.22 eV (33%)"}, "desorption_barrier_of_the_by_product_eV": {"r²SCAN+rVV10": 0.34, "rev-vdW-DF2": 0.31, "optB88-vdW": 0.4, "HSE06-D3(BJ)": 0.37, "spread": "0.09 eV (26%)"}, "vibrations": "calculated", "log10_prefactor_per_second_at_400_C": 13.3, "notes_on_the_results": {"doubts": ["Another proposed path, which might be lower, came to nothing in DFT."]}}, "log10_rate_of_the_fastest_reaction_per_site_per_second": {"r²SCAN+rVV10": [3.1, 2.3, 1.8], "rev-vdW-DF2": [2.2, 1.6, 1.2], "optB88-vdW": [4.1, 3.7, 3.1], "HSE06-D3(BJ)": [3.8, 3.0, 2.4], "spread": [1.9, 2.1, 1.9]}, "other_reactions": [{"equation": "MoCl₅ → MoCl₄* + Cl*", "no_result": "DFT followed it, but its top, its product or its rate was unsound, so its values are left out. As calculated it wasn't clearly faster than those that are given, though it might be."}]}}, "inhibitor_on_the_clean_surfaces": {"Ta(110)": {"whole_molecule": {"held_by": "1 bond between its N and the face's Ta", "shortest_distances_Å": {"its N to the face's Ta": 2.39}, "its_most_stretched_bond": "Si–N, by 6%", "bader_charge_of_the_bound_molecule_e": -0.13, "binding_energy_eV": {"r²SCAN+rVV10": -1.22, "rev-vdW-DF2": -0.94, "optB88-vdW": -1.03, "spread": "0.28 eV (23%)"}, "vibrations": "calculated", "desorption": {"log10_prefactor_per_second_at_400_C": 18.1, "log10_rate_constant_per_second": {"r²SCAN+rVV10": [7.3, 9.7, 11.2], "rev-vdW-DF2": [9.9, 11.8, 12.9], "optB88-vdW": [9.1, 11.1, 12.3], "spread": [2.6, 2.1, 1.7]}}}, "fastest_reaction_by_r²SCAN+rVV10_at_400_C": {"equation": "SiMe₃(NMe₂) → C₅H₁₄NSi* + H*, by C–H scission", "doubts": ["Some of these results are doubtful; see the notes after them."], "sort": "scission of one of its C–H bonds", "lengths_at_its_top_Å": {"C–H, parting": 1.33}, "bader_charge_of_the_gas's_atoms_at_its_end_e": -1.38, "barrier_eV": {"r²SCAN+rVV10": 0.33, "rev-vdW-DF2": 0.43, "optB88-vdW": 0.53, "spread": "0.20 eV (61%)"}, "top_eV": {"r²SCAN+rVV10": -0.89, "rev-vdW-DF2": -0.52, "optB88-vdW": -0.51, "spread": "0.38 eV (43%)"}, "vibrations": "calculated", "log10_prefactor_per_second_at_400_C": 11.6, "notes_on_the_results": {"doubts": ["Its reaction energy is that of a lower form of the product, to which no way was calculated."]}}, "log10_rate_of_the_fastest_reaction_per_site_per_second": {"r²SCAN+rVV10": [5.3, 5.1, 4.2], "rev-vdW-DF2": [3.9, 2.7, 2.0], "optB88-vdW": [3.8, 2.6, 1.9], "spread": [1.5, 2.5, 2.3]}, "other_reactions": [{"equation": "SiMe₃(NMe₂) → SiMe₃* + NMe₂*", "doubts": ["Some of these results are doubtful; see the notes after them."], "r²SCAN+rVV10": {"top_eV": -0.71}, "notes_on_the_results": {"doubts": ["Its saddle is DFT's version of a proposed path's top, and wasn't joined to the reactants and the product, so a higher one may lie on the way.", "On its path the molecule comes near its periodic image, so the values include that contact."]}}]}, "SiO₂": {"cell": "1.45 nm², 101 atoms before the gas, 1×1 k-points and 540 eV", "whole_molecule": {"held_by": "1 hydrogen bond between its N and the face's H", "shortest_distances_Å": {"its N to the face's H": 1.61}, "its_most_stretched_bond": "Si–N, by 3%", "bader_charge_of_the_bound_molecule_e": 0.12, "binding_energy_eV": {"r²SCAN+rVV10": -1.08, "rev-vdW-DF2": -1.06, "optB88-vdW": -1.3, "HSE06-D3(BJ)": -1.18, "ωB97M-V": -1.06, "spread": "0.24 eV (22%)"}, "vibrations": "calculated", "desorption": {"log10_prefactor_per_second_at_400_C": 18.2, "log10_rate_constant_per_second": {"r²SCAN+rVV10": [8.8, 10.9, 12.2], "rev-vdW-DF2": [9.0, 11.1, 12.4], "optB88-vdW": [6.7, 9.3, 10.9], "HSE06-D3(BJ)": [7.9, 10.2, 11.7], "ωB97M-V": [9.1, 11.1, 12.4], "spread": [2.4, 1.8, 1.5]}}}, "fastest_reaction_by_r²SCAN+rVV10_at_400_C": {"equation": "O–H* + SiMe₃(NMe₂) → O–SiMe₃* + HNMe₂", "doubts": ["Some of these results are doubtful; see the notes after them."], "sort": "exchange of its NMe₂ with the face's O–H", "lengths_at_its_top_Å": {"O–H, parting": 2.16, "H–N, forming": 1.02, "Si–O, forming": 1.93}, "barrier_eV": {"r²SCAN+rVV10": 0.45, "rev-vdW-DF2": 0.48, "optB88-vdW": 0.43, "HSE06-D3(BJ)": 0.54, "ωB97M-V": 0.38, "spread": "0.16 eV (36%)"}, "top_eV": {"r²SCAN+rVV10": -0.64, "rev-vdW-DF2": -0.59, "optB88-vdW": -0.87, "HSE06-D3(BJ)": -0.64, "ωB97M-V": -0.68, "spread": "0.28 eV (44%)"}, "reaction_energy_with_the_by_product_in_the_gas_eV": {"r²SCAN+rVV10": -0.99, "rev-vdW-DF2": -0.92, "optB88-vdW": -1.02, "HSE06-D3(BJ)": -1.01, "ωB97M-V": -1.0, "spread": "0.10 eV (10%)"}, "desorption_barrier_of_the_by_product_eV": {"r²SCAN+rVV10": 0.51, "rev-vdW-DF2": 0.47, "optB88-vdW": 0.66, "HSE06-D3(BJ)": 0.54, "ωB97M-V": 0.54, "spread": "0.19 eV (37%)"}, "vibrations": "calculated", "log10_prefactor_per_second_at_400_C": 12.1, "notes_on_the_results": {"doubts": ["An approximate top stands in for its transition state, so its rate is rough.", "Its top is a saddle that a separate search of ours found, and wasn't converged again here."]}}, "log10_rate_of_the_fastest_reaction_per_site_per_second": {"r²SCAN+rVV10": [3.3, 2.4, 1.7], "rev-vdW-DF2": [2.8, 2.0, 1.4], "optB88-vdW": [5.1, 4.1, 3.2], "HSE06-D3(BJ)": [3.3, 2.3, 1.7], "ωB97M-V": [3.7, 2.6, 2.0], "spread": [2.3, 2.1, 1.8]}}}, "inhibitor_layers": {"Ta(110)": {"form": "a layer of SiC₅H₁₄N from SiMe₃(NMe₂), held by C–Ta and N–Ta bonds (SiMe₃(NMe₂) → SiC₅H₁₄N* + ½ H₂)", "doubts": ["Some of these results are doubtful; see the notes after them."], "molecules_in_the_cell": 2, "molecules_per_nm2": 1.6, "height_Å": 5.4, "bonds_to_the_face": {"C–Ta": {"for_each_molecule": 3.0, "mean_Å": 2.42}, "N–Ta": {"for_each_molecule": 1.0, "mean_Å": 2.44}}, "share_of_the_face_hidden_from_above": 0.69, "widest_opening_from_above_Å": 3.3, "widest_opening_with_one_missing_Å": 6.7, "energy_of_adding_the_first_eV": {"r²SCAN+rVV10": -1.9, "rev-vdW-DF2": -1.44, "optB88-vdW": -1.39, "spread": "0.51 eV (27%)"}, "loss_by_heat": {"equation": "C₅H₁₄NSi* → CH₂* + C₄H₁₂NSi*", "doubts": ["Only the scission of one of each molecule's Si–C bonds was searched. Its other bonds may part far sooner.", "Some of these results are doubtful; see the notes after them."], "top_eV": {"r²SCAN+rVV10": 0.54, "rev-vdW-DF2": 0.41, "optB88-vdW": 0.36, "spread": "0.18 eV (33%)"}, "vibrations": "estimated", "log10_rate_of_crossing_its_top_per_molecule_per_second": {"r²SCAN+rVV10": [8.3, 9.5, 10.3], "rev-vdW-DF2": [9.6, 10.5, 11.1], "optB88-vdW": [10.1, 10.8, 11.3], "spread": [1.8, 1.3, 1.0]}, "notes_on_the_results": {"doubts": ["By r²SCAN+rVV10 at 400 °C its product mostly falls back, so its rate of crossing is an upper limit on its decomposing by this path.", "Its top has no imaginary vibration among the atoms that were moved, so it's very flat, or needs more of the face to move.", "In C₅H₁₄NSi* → CH₂* + C₄H₁₂NSi* nothing was followed to the gas. Its products lie where the path ended, which may be far above their lowest places. So the molecule may decompose nearly as fast as it crosses that top."]}}, "notes_on_the_results": {"doubts": ["The program warned of the cell with 3 molecules (density in vacuum)."]}}, "SiO₂": {"form": "a layer of SiC₃H₉ from SiMe₃(NMe₂), held by Si–O bonds, in place of some of the face's H (SiMe₃(NMe₂) + H* → SiC₃H₉* + C₂H₇N)", "molecules_in_the_cell": 4, "molecules_per_nm2": 2.8, "height_Å": 3.1, "bonds_to_the_face": {"Si–O": {"for_each_molecule": 1.0, "mean_Å": 1.67}}, "share_of_the_face_hidden_from_above": 0.79, "widest_opening_from_above_Å": 3.2, "widest_opening_with_one_missing_Å": 5.1, "face's_protons_left_in_the_cell": {"O–H": 2}, "energy_of_adding_the_first_eV": {"r²SCAN+rVV10": -1.06, "rev-vdW-DF2": -0.97, "optB88-vdW": -1.11, "HSE06-D3(BJ)": -1.12, "ωB97M-V": -1.06, "spread": "0.15 eV (14%)"}, "loss_by_heat": {"equation": "C₃H₉OSi* + H* → C₃H₁₀OSi", "doubts": ["Some of these results are doubtful; see the notes after them."], "top_eV": {"r²SCAN+rVV10": 1.49, "rev-vdW-DF2": 1.39, "optB88-vdW": 1.46, "HSE06-D3(BJ)": 1.59, "ωB97M-V": 1.52, "spread": "0.20 eV (13%)"}, "reaction_energy_with_the_by_product_in_the_gas_eV": {"r²SCAN+rVV10": 2.16, "rev-vdW-DF2": 1.95, "optB88-vdW": 2.21, "HSE06-D3(BJ)": 2.31, "ωB97M-V": 2.17, "spread": "0.36 eV (17%)"}, "vibrations": "calculated and estimated", "log10_rate_per_molecule_per_second": {"r²SCAN+rVV10": [-1.4, 2.0, 4.1], "rev-vdW-DF2": [-0.4, 2.7, 4.7], "optB88-vdW": [-1.5, 2.2, 4.3], "HSE06-D3(BJ)": [-2.5, 1.3, 3.5], "ωB97M-V": [-1.7, 1.8, 3.9], "spread": [2.1, 1.4, 1.2]}, "notes_on_the_results": {"doubts": ["Its top has no imaginary vibration among the atoms that were moved, so it's very flat, or needs more of the face to move.", "A path with a saddle 0.28 eV lower was passed over, for its poorer product or its other stages.", "The step C₃H₉OSi* + H* → C₃H₁₀OSi uses up a cell's 2 remaining acidic H, so by itself it can take at most 2 of its 4 molecules, and only thins the layer.", "The layer is crowded, in that its weakest molecule gains 0.4 eV less than a lone one in r²SCAN+rVV10. Any one molecule's loss can relieve that, so a fast loss may only thin the layer."]}}, "loss_by_H₂": {"equation": "C₃H₉Si* + H₂ → C₃H₁₀Si + H*", "doubts": ["Some of these results are doubtful; see the notes after them."], "top_eV": {"r²SCAN+rVV10": 2.46, "rev-vdW-DF2": 2.38, "optB88-vdW": 2.44, "HSE06-D3(BJ)": 2.45, "ωB97M-V": 2.59, "spread": "0.21 eV (9%)"}, "reaction_energy_with_the_by_product_in_the_gas_eV": {"rev-vdW-DF2": 1.13, "optB88-vdW": 1.4, "HSE06-D3(BJ)": 1.21, "ωB97M-V": 1.29}, "vibrations": "calculated", "log10_rate_per_molecule_per_second": {"rev-vdW-DF2": [-19.4, -14.2, -10.9], "optB88-vdW": [-20.0, -14.7, -11.3], "HSE06-D3(BJ)": [-14.7, -11.3], "ωB97M-V": [-21.4, -15.8, -12.2]}, "notes_on_the_results": {"doubts": ["The layer is crowded, in that its weakest molecule gains 0.4 eV less than a lone one in r²SCAN+rVV10. Any one molecule's loss can relieve that, so a fast loss may only thin the layer."]}}}}, "precursor_on_a_full_layer": {"SiO₂": {"note": "These take the layer as given, though r²SCAN+rVV10 doesn't show it to stay at 400 or 550 °C.", "cell": "1.45 nm², with 149 atoms in the slab and its layer, 1×1 k-points and a cutoff of 540 eV", "not_searched": ["The clean face's reaction MoCl₅ → MoCl₄* + Cl* wasn't searched here."], "whole_molecule": {"held_by": "no bond or hydrogen bond, going by distances", "shortest_distances_Å": {"its Cl to an inhibitor's H": 2.87}, "height_of_its_Mo_above_the_undisturbed_layer's_highest_heavy_atom_Å": 1.3, "bader_charge_of_the_bound_molecule_e": -0.01, "binding_energy_eV": {"r²SCAN+rVV10": -0.56, "rev-vdW-DF2": -0.51, "optB88-vdW": -0.76, "HSE06-D3(BJ)": -0.73, "spread": "0.25 eV (45%)"}, "vibrations": "estimated", "desorption": {"log10_rate_constant_per_second": {"r²SCAN+rVV10": [12.5, "at once", "at once"], "rev-vdW-DF2": [13.0, "at once", "at once"], "optB88-vdW": [10.6, 12.0, 12.8], "HSE06-D3(BJ)": [10.9, 12.2, 12.9], "spread": [2.4, null, null]}}}, "fastest_reaction_by_r²SCAN+rVV10_at_400_C": {"equation": "O–[C₃H₉Si]* + MoCl₅ → O–MoCl₄* + [C₃H₉Si]Cl, where the inhibitor's group is in square brackets", "sort": "an attack across the Si–O bond that anchors the inhibitor", "lengths_at_its_top_Å": {"Si–O, parting": 2.84, "Si–Cl, forming": 3.61, "Mo–O, forming": 1.97}, "barrier_eV": {"r²SCAN+rVV10": 1.67, "rev-vdW-DF2": 1.73, "optB88-vdW": 1.61, "HSE06-D3(BJ)": 1.74, "spread": "0.13 eV (8%)"}, "top_eV": {"r²SCAN+rVV10": 1.11, "rev-vdW-DF2": 1.22, "optB88-vdW": 0.86, "HSE06-D3(BJ)": 1.01, "spread": "0.36 eV (32%)"}, "reaction_energy_with_the_by_product_in_the_gas_eV": {"r²SCAN+rVV10": 0.11, "rev-vdW-DF2": 0.23, "optB88-vdW": 0.24, "HSE06-D3(BJ)": 0.0, "spread": "0.24 eV (218%)"}, "desorption_barrier_of_the_by_product_eV": {"r²SCAN+rVV10": 0.28, "rev-vdW-DF2": 0.19, "optB88-vdW": 0.57, "HSE06-D3(BJ)": 0.31, "spread": "0.38 eV (136%)"}, "vibrations": "estimated", "log10_prefactor_per_second_at_400_C": 12.2}, "log10_rate_of_the_fastest_reaction_per_site_per_second": {"r²SCAN+rVV10": [-12.0, -9.5, -7.8], "rev-vdW-DF2": [-13.1, -10.3, -8.5], "optB88-vdW": [-9.6, -7.6, -6.3], "HSE06-D3(BJ)": [-11.1, -8.7, -7.2], "spread": [3.5, 2.7, 2.2]}, "other_reactions": [{"equation": "O–H* + MoCl₅ → O–MoCl₄* + HCl", "doubts": ["Some of these results are doubtful; see the notes after them."], "r²SCAN+rVV10": {"top_eV": 1.68, "reaction_energy_with_the_by_product_in_the_gas_eV": 0.57}, "notes_on_the_results": {"doubts": ["Its saddle wasn't followed down to the reactants and the products."]}}]}}, "precursor_on_a_layer_with_one_molecule_missing": {"Ta(110)": {"note": "These take the layer as given, though r²SCAN+rVV10 doesn't show it to stay at 250 or 400 or 550 °C.", "not_searched": ["No further reaction was searched, since in the learned potential the precursor reacts freely with the face itself."], "whole_molecule": {"held_by": "bonding of its Mo to the face's Ta and bonding of its Cl to the face's Ta", "shortest_distances_Å": {"its Mo to the face's Ta": 2.63}, "height_of_its_Mo_above_the_undisturbed_layer's_highest_heavy_atom_Å": -2.2, "bader_charge_of_the_bound_molecule_e": -2.88, "binding_energy_eV": {"r²SCAN+rVV10": -8.86, "rev-vdW-DF2": -7.82, "optB88-vdW": -7.68, "spread": "1.18 eV (13%)"}, "vibrations": "estimated", "desorption": {"log10_prefactor_per_second_at_400_C": 19.0, "log10_rate_constant_per_second": {"r²SCAN+rVV10": [-65.0, -46.3, -34.4], "rev-vdW-DF2": [-55.0, -38.5, -28.1], "optB88-vdW": [-53.7, -37.5, -27.2], "spread": [11.3, 8.8, 7.2]}}}, "fastest_reaction_by_r²SCAN+rVV10_at_400_C": {"equation": "MoCl₅ → MoCl₄* + Cl*", "doubts": ["Some of these results are doubtful; see the notes after them."], "sort": "scission of its Mo–Cl bond", "lengths_at_its_top_Å": {"Mo–Cl, parting": 2.81}, "barrier_eV": {"r²SCAN+rVV10": 0.04, "rev-vdW-DF2": 0.04, "optB88-vdW": 0.01, "spread": "0.03 eV"}, "top_eV": {"r²SCAN+rVV10": -8.82, "rev-vdW-DF2": -7.78, "optB88-vdW": -7.67, "spread": "1.15 eV (13%)"}, "vibrations": "from the clean face and estimated", "log10_prefactor_per_second_at_400_C": 13.2, "notes_on_the_results": {"doubts": ["By r²SCAN+rVV10 at 400 °C its product mostly falls back, so its rate rests on the assumed further step, and would be higher if that is quicker, as when its parts move apart on the metal or one of them desorbs."]}}, "log10_rate_of_the_fastest_reaction_per_site_per_second": {"r²SCAN+rVV10": [1.7, 1.3, 1.1], "rev-vdW-DF2": [2.1, 1.6, 1.3], "optB88-vdW": [2.3, 1.8, 1.5], "spread": [0.6, 0.5, 0.4]}, "other_reactions": [{"equation": "MoCl₅ → its products* (Mo–Cl parted)", "doubts": ["Some of these results are doubtful; see the notes after them."], "notes_on_the_results": {"doubts": ["No barrier was found.", "At 400 °C its product mostly falls back.", "That nothing hinders its way from the gas is the learned potential's finding alone."]}}]}, "SiO₂": {"note": "These take the layer as given, though r²SCAN+rVV10 doesn't show it to stay at 400 or 550 °C.", "cell": "1.45 nm², with 137 atoms in the slab and its layer, 1×1 k-points and a cutoff of 540 eV", "not_searched": ["The clean face's reaction MoCl₅ → MoCl₄* + Cl* wasn't searched here."], "whole_molecule": {"held_by": "no bond or hydrogen bond, going by distances", "shortest_distances_Å": {"its Cl to the face's Si": 3.53}, "height_of_its_Mo_above_the_undisturbed_layer's_highest_heavy_atom_Å": 0.4, "bader_charge_of_the_bound_molecule_e": 0.0, "binding_energy_eV": {"r²SCAN+rVV10": -0.66, "rev-vdW-DF2": -0.58, "optB88-vdW": -0.86, "HSE06-D3(BJ)": -0.81, "spread": "0.28 eV (42%)"}, "vibrations": "estimated", "desorption": {"log10_prefactor_per_second_at_400_C": 16.5, "log10_rate_constant_per_second": {"r²SCAN+rVV10": [11.6, 12.7, "at once"], "rev-vdW-DF2": [12.4, "at once", "at once"], "optB88-vdW": [9.6, 11.2, 12.2], "HSE06-D3(BJ)": [10.1, 11.6, 12.5], "spread": [2.8, null, null]}}}, "fastest_reaction_by_r²SCAN+rVV10_at_400_C": {"equation": "O–H* + MoCl₅ → O–MoCl₄* + HCl", "sort": "exchange of its Cl with the face's O–H", "lengths_at_its_top_Å": {"O–H, parting": 1.31, "H–Cl, forming": 1.47, "Mo–O, forming": 1.99}, "barrier_eV": {"r²SCAN+rVV10": 0.84, "rev-vdW-DF2": 0.98, "optB88-vdW": 0.98, "HSE06-D3(BJ)": 1.0, "spread": "0.16 eV (19%)"}, "top_eV": {"r²SCAN+rVV10": 0.18, "rev-vdW-DF2": 0.41, "optB88-vdW": 0.12, "HSE06-D3(BJ)": 0.19, "spread": "0.29 eV (161%)"}, "reaction_energy_with_the_by_product_in_the_gas_eV": {"r²SCAN+rVV10": 0.12, "rev-vdW-DF2": 0.32, "optB88-vdW": 0.11, "HSE06-D3(BJ)": 0.03, "spread": "0.29 eV (242%)"}, "vibrations": "calculated and from the clean face and estimated", "log10_prefactor_per_second_at_400_C": 12.1, "notes_on_the_results": {"doubts": ["In DFT its products didn't keep the equation's bonds while they lay together on the surface, so only their energy apart is given."]}}, "log10_rate_of_the_fastest_reaction_per_site_per_second": {"r²SCAN+rVV10": [-2.1, -1.8, -1.5], "rev-vdW-DF2": [-4.3, -3.5, -3.0], "optB88-vdW": [-1.5, -1.3, -1.2], "HSE06-D3(BJ)": [-2.2, -1.9, -1.6], "spread": [2.8, 2.2, 1.8]}, "other_reactions": [{"equation": "O–[C₃H₉Si]* + MoCl₅ → O–MoCl₄* + [C₃H₉Si]Cl, where the inhibitor's group is in square brackets", "doubts": ["Some of these results are doubtful; see the notes after them."], "r²SCAN+rVV10": {"top_eV": 1.19, "reaction_energy_with_the_by_product_in_the_gas_eV": -0.05}, "notes_on_the_results": {"doubts": ["Its saddle wasn't followed down to the reactants and the products."]}}]}}, "comparison": {"about": "These are calculated steps on ideal slabs, and no forecast of whether or where a film grows, even where the methods agree. A rule that we built on such steps called 22 of 50 published cases of selective deposition rightly (44%), where always saying “no selectivity” gets 25. What follows comes from the same states as the rates above. The precursor's uptake is how often an empty site gains it for at least a second. Where the bound molecule stays that long, every collision is assumed to count, less any that a calculated saddle before that state turns back. Otherwise it's the collisions times the chance of its likeliest reaction that leaves its central atom there. It has a range where a product can fall back or carry that atom off, or where the whole molecule, if it ignored its neighbours, would fill most sites but leaves within a second, as the further step that uses that state up takes a second or no time. Where r²SCAN+rVV10 has a by-product leave within that second, its calculated exit is the further step, and gives no range. By our own criterion the inhibitor stays where a lone molecule takes the layer's form within 100 s at 100 Pa, and then can't return to the gas within a second. A form that loses an H to a metal, or an acidic one to a bare metallic nitride's N or a metal's adsorbed O (whose hop to the metal is assumed), stays instead unless it's over 0.2 eV uphill in free energy, with that H adsorbed or gone as H₂ at 0.1 Pa, and always where we lack the H's energy. The layer is then taken to be complete, unless heat removes one of its molecules, or takes one over the top of a scission on a metal (other than a β hydrogen's), within a second, which may only thin it, and the precursor then has no rate. Nor has it where a form that wouldn't last crosses such a top, or loses one of two fragments other than H, sooner than it returns to the gas. Otherwise, where no form stays the surface is taken to be clean, though a few molecules may still break there, and where only another form does, whose layer wasn't calculated, the precursor has no rate. A layer is full by our own cut-off on what a further molecule gains, and a missing molecule's site is as it was before the inhibitor came. Further bonds, cross-links and reactions of a molecule's leftover ligands are left out, and only a few sorts of loss were searched. A form that has given off a by-product is assumed not to return, though on a hydroxylated oxide it might, by taking a neighbouring OH's proton.", "the_inhibitor's_fate": {"Ta(110)": {"note": "These leave out a possible way of decomposing, which wasn't searched.", "r²SCAN+rVV10": ["thins or decomposes", "thins or decomposes", "thins or decomposes"], "rev-vdW-DF2": ["thins or decomposes", "thins or decomposes", "thins or decomposes"], "optB88-vdW": ["thins or decomposes", "thins or decomposes", "thins or decomposes"]}, "SiO₂": {"r²SCAN+rVV10": ["stays", "is thinned by heat", "is thinned by heat"], "rev-vdW-DF2": ["stays", "is thinned by heat", "is thinned by heat"], "optB88-vdW": ["stays", "is thinned by heat", "is thinned by heat"], "HSE06-D3(BJ)": ["stays", "is thinned by heat", "is thinned by heat"], "ωB97M-V": ["stays", "is thinned by heat", "is thinned by heat"]}}, "log10_of_the_precursor's_uptake_on_Ta(110)_over_that_on_SiO₂": {"without the inhibitor": {"r²SCAN+rVV10": [1.0, 1.8, 2.2], "rev-vdW-DF2": [2.0, 2.5, 2.8], "optB88-vdW": [0.0, 0.4, 1.0], "spread": [2.0, 2.1, 1.8]}}, "at_400_C": {"the inhibitor": "By r²SCAN+rVV10, on Ta(110) the inhibitor thins or decomposes, and on SiO₂ it is thinned by heat. On Ta(110) heat breaks up a better-held molecule of the layer in very roughly 10^-10 s (C₅H₁₄NSi* → CH₂* + C₄H₁₂NSi*, -0.9 eV), though its fragments may rejoin. What that leaves can differ from the calculated gap. On SiO₂ the inhibitor's own barrier is rough, as its top is no saddle. On SiO₂ heat removes a better-held molecule of the layer in very roughly 10^-2 s (C₃H₉OSi* + H* → C₃H₁₀OSi, +2.2 eV), but that uses up the acidic H, and so only thins it. What that leaves can differ from the calculated gap.", "without the inhibitor": "By r²SCAN+rVV10, on Ta(110) the precursor binds by 8.9 eV and stays, and is assumed to be taken up at every collision, which is an upper limit, as any barrier on its way in is left out. On SiO₂ the precursor is taken up by reacting (O–H* + MoCl₅ → O–MoCl₄* + HCl), at about 10^2 s⁻¹. On SiO₂ that reaction may have an easier way than the one that is given, so the rate may be too low. Its calculated uptake is at least tenfold faster on Ta(110) by r²SCAN+rVV10 and rev-vdW-DF2, but within tenfold on the two by optB88-vdW. It's over 1 s⁻¹ on both by all 3 methods."}}}